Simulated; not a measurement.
{"formula": "V(OH)F", "space_group": "P2_12_12_1", "property": "band gap", "method": {"name": "HSE06, without phonons or spin–orbit coupling", "program": "dft", "known_error": "In our tests on seven magnetic oxides of Ti or V, HSE06's gap was 0.9 to 2.2 eV wider than the measured one."}, "notes": ["Whether the gap is direct is judged in the zone of the magnetic cell, which is twice as large as the crystal's primitive cell and folds its bands.", "Excitations within a partly filled d shell can absorb light far below this gap.", "The remaining notes are on the crystal's structure and ground state.", "r²SCAN+U can choose the wrong magnetic order, or give one to a crystal that really has none."], "structure": {"cell": {"a": 4.691, "b": 5.214, "c": 6.239}, "sites": [["V", "4a", 0.2455, 0.0049, 0.1252], ["O", "4a", 0.016, 0.3557, 0.1236], ["H", "4a", 0.1788, 0.4706, 0.1219], ["F", "4a", 0.0012, 0.3375, 0.6255]], "relaxed_in": "r²SCAN+U (U = 1 eV on V)", "starting_structure": "a calculated one from the Open Quantum Materials Database"}, "values": {"band_gap_eV": 3.43, "gap_type": "indirect", "least_direct_gap_eV": 3.51, "sizes_of_the_largest_moments_within_atomic_spheres_μB": {"V": 2.29}}, "ground_state": {"method": "r²SCAN+U", "program": "dft", "energy_above_hull_meV_per_atom": 32, "band_gap_eV": 2.44, "magnetic_order": "antiferromagnetic"}, "run_times": {"this_property": ["HSE06 single point with band energies (32 atoms, 36 k-points, bands at 7 k-points, spin-polarised): 78 s on 16 vCPUs (Intel Xeon)."]}}